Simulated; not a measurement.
{"formula": "KTiCl3", "space_group": "P1", "property": "electronic permittivity and Born charges", "method": {"name": "HSE06 perturbation theory, with the ions held, on the structure from r²SCAN+U+rVV10 (U = 1.4 eV on Ti), in its magnetic order", "program": "dft", "known_error": "In our tests of HSE06 on 15 magnetic insulators, beside four in which it gave no value or didn't finish, the electronic permittivity was typically 6% from the measured one, and no crystal's mean error was much over 10%, except in two compounds of Eu, whose values were 20 and 51% too high."}, "notes": ["The indices and the reflectance, at normal incidence, hold well below the gap and above the vibrations, and the polarisability is by Clausius and Mossotti's relation. A single permittivity is a mean over directions, and the single index and the reflectance follow from the mean electronic permittivity. The principal indices are listed lowest first, and the birefringence is their spread.", "Tensors have x along a and y in the plane of a and b, and a Born tensor is that of the atom at its site's listed position, with a row for each direction of the field. An element's sites are numbered in the structure's order.", "The structure's stability wasn't tested in HSE06.", "The remaining notes are on the crystal's structure and ground state.", "In our tests on five chlorides and bromides, the gap in r²SCAN with a U was up to 1.5 eV too narrow.", "r²SCAN+U+rVV10 can choose the wrong magnetic order, or give one to a crystal that really has none.", "With a U, an order of the d orbitals can distort a crystal far more than it really does."], "caution": "The crystal's structure or ground state is in some doubt; see the notes after the results.", "values": {"electronic_permittivity": 2.85, "refractive_index": 1.69, "principal_refractive_indices": [1.631, 1.64, 1.792], "birefringence": 0.162, "reflectance_below_the_gap": 0.066, "electronic_polarisability_Å3_per_formula_unit": 11.8, "electronic_permittivity_tensor": [[3.21, 0, 0], [0, 2.68, 0.01], [0, 0.01, 2.67]], "born_charges_e": [{"site": "K1", "mean": 1.28, "tensor": [[1.19, 0.04, -0.03], [0.1, 1.32, 0], [-0.02, -0.02, 1.33]]}, {"site": "K2", "mean": 1.27, "tensor": [[1.19, -0.05, -0.02], [-0.06, 1.34, 0.02], [-0.07, 0.01, 1.3]]}, {"site": "K3", "mean": 1.28, "tensor": [[1.19, 0.01, 0.05], [-0.03, 1.31, 0.03], [0.09, 0.02, 1.34]]}, {"site": "K4", "mean": 1.27, "tensor": [[1.18, 0.04, 0.02], [0.06, 1.34, 0.04], [0.07, 0.01, 1.29]]}, {"site": "K5", "mean": 1.27, "tensor": [[1.18, -0.04, 0.04], [-0.09, 1.32, 0.01], [0.02, -0.03, 1.32]]}, {"site": "K6", "mean": 1.27, "tensor": [[1.18, -0.01, -0.05], [0.03, 1.3, 0.04], [-0.08, 0.02, 1.34]]}, {"site": "Ti1", "mean": 1.76, "tensor": [[2.3, -0.12, 0.16], [-0.07, 1.49, 0.01], [0.09, 0, 1.49]]}, {"site": "Ti2", "mean": 1.76, "tensor": [[2.31, -0.12, 0.13], [-0.08, 1.49, 0], [0.08, -0.01, 1.49]]}, {"site": "Ti3", "mean": 1.76, "tensor": [[2.3, -0.12, 0.13], [-0.08, 1.48, -0.02], [0.09, 0.01, 1.5]]}, {"site": "Ti4", "mean": 1.76, "tensor": [[2.31, 0.12, -0.15], [0.07, 1.48, 0], [-0.09, 0, 1.49]]}, {"site": "Ti5", "mean": 1.76, "tensor": [[2.3, 0.13, -0.14], [0.08, 1.49, 0], [-0.08, 0, 1.49]]}, {"site": "Ti6", "mean": 1.76, "tensor": [[2.29, 0.13, -0.14], [0.08, 1.49, 0], [-0.09, 0.01, 1.51]]}, {"site": "Cl1", "mean": -1.06, "tensor": [[-1.28, 0.05, 0.03], [0.07, -0.74, -0.16], [0.06, -0.17, -1.16]]}, {"site": "Cl2", "mean": -1.06, "tensor": [[-1.28, -0.07, 0.04], [-0.09, -1.18, -0.19], [0.02, -0.13, -0.71]]}, {"site": "Cl3", "mean": -1.06, "tensor": [[-1.32, 0, -0.07], [0.02, -0.9, 0.31], [-0.09, 0.31, -0.94]]}, {"site": "Cl4", "mean": -1.05, "tensor": [[-1.24, 0.05, 0.04], [0.06, -0.77, -0.15], [0.07, -0.2, -1.13]]}, {"site": "Cl5", "mean": -1.05, "tensor": [[-1.26, -0.06, 0.03], [-0.08, -1.17, -0.12], [0, -0.11, -0.73]]}, {"site": "Cl6", "mean": -1.05, "tensor": [[-1.3, 0, -0.07], [0.03, -0.86, 0.29], [-0.08, 0.27, -0.98]]}, {"site": "Cl7", "mean": -0.97, "tensor": [[-1.09, 0.02, -0.07], [0.04, -0.8, 0.26], [-0.08, 0.26, -1.01]]}, {"site": "Cl8", "mean": -0.97, "tensor": [[-1.02, -0.07, 0.01], [-0.09, -1.18, -0.09], [0, -0.05, -0.7]]}, {"site": "Cl9", "mean": -0.97, "tensor": [[-1.02, 0.05, 0.05], [0.06, -0.81, -0.19], [0.07, -0.21, -1.08]]}, {"site": "Cl10", "mean": -0.97, "tensor": [[-1.0, -0.05, -0.04], [-0.05, -0.79, -0.16], [-0.07, -0.19, -1.11]]}, {"site": "Cl11", "mean": -0.97, "tensor": [[-1.01, 0.06, -0.02], [0.08, -1.17, -0.12], [0, -0.09, -0.73]]}, {"site": "Cl12", "mean": -0.96, "tensor": [[-1.08, 0, 0.06], [-0.03, -0.85, 0.27], [0.08, 0.26, -0.97]]}, {"site": "Cl13", "mean": -0.97, "tensor": [[-1.01, 0.07, -0.04], [0.09, -1.18, -0.2], [-0.03, -0.14, -0.73]]}, {"site": "Cl14", "mean": -0.98, "tensor": [[-1.02, -0.06, -0.03], [-0.07, -0.73, -0.15], [-0.06, -0.16, -1.18]]}, {"site": "Cl15", "mean": -0.97, "tensor": [[-1.09, 0, 0.07], [-0.02, -0.9, 0.31], [0.09, 0.32, -0.93]]}, {"site": "Cl16", "mean": -1.05, "tensor": [[-1.32, -0.02, 0.06], [-0.04, -0.8, 0.26], [0.08, 0.26, -1.03]]}, {"site": "Cl17", "mean": -1.05, "tensor": [[-1.28, 0.06, -0.02], [0.08, -1.19, -0.08], [0, -0.05, -0.69]]}, {"site": "Cl18", "mean": -1.05, "tensor": [[-1.27, -0.04, -0.04], [-0.05, -0.81, -0.2], [-0.07, -0.22, -1.08]]}]}, "structure": {"cell": {"a": 6.321, "b": 11.806, "c": 11.939, "alpha": 60.59, "beta": 89.99, "gamma": 89.98}, "sites": [["K", "1a", 0, 0, 0], ["K", "1a", 0.0004, 0.3388, 0.3195], ["K", "1a", 0.0103, 0.6608, 0.6597], ["K", "1a", 0.4973, 0.3238, 0.6746], ["K", "1a", 0.4965, 0.6643, 0.9899], ["K", "1a", 0.5065, 0.0061, 0.3323], ["Ti", "1a", 0.1582, 0.3316, 0.9967], ["Ti", "1a", 0.3642, 0.9998, 0.6623], ["Ti", "1a", 0.3716, 0.6654, 0.3292], ["Ti", "1a", 0.6447, 0.3322, 0.9959], ["Ti", "1a", 0.8502, 0.9989, 0.6634], ["Ti", "1a", 0.8572, 0.6645, 0.3303], ["Cl", "1a", 0.1079, 0.0328, 0.484], ["Cl", "1a", 0.1077, 0.1441, 0.7], ["Cl", "1a", 0.1091, 0.8176, 0.8087], ["Cl", "1a", 0.1146, 0.6912, 0.1525], ["Cl", "1a", 0.1153, 0.8169, 0.3577], ["Cl", "1a", 0.1165, 0.4848, 0.4802], ["Cl", "1a", 0.3999, 0.506, 0.833], ["Cl", "1a", 0.4005, 0.1677, 0.9835], ["Cl", "1a", 0.4008, 0.3239, 0.1692], ["Cl", "1a", 0.6071, 0.9754, 0.8428], ["Cl", "1a", 0.608, 0.8439, 0.6343], ["Cl", "1a", 0.609, 0.1814, 0.5091], ["Cl", "1a", 0.6152, 0.5207, 0.2862], ["Cl", "1a", 0.6146, 0.6279, 0.5135], ["Cl", "1a", 0.6158, 0.8503, 0.1843], ["Cl", "1a", 0.8998, 0.1598, 0.1578], ["Cl", "1a", 0.9002, 0.4937, 0.0071], ["Cl", "1a", 0.9007, 0.3407, 0.8264]], "relaxed_in": "r²SCAN+U+rVV10 (U = 1.4 eV on Ti)", "starting_structure": "a calculated one from the Materials Project"}, "ground_state": {"method": "r²SCAN+U+rVV10", "program": "dft", "energy_above_hull_meV_per_atom": 10, "magnetic_order": "antiferromagnetic", "kind_of_order_is_decided_in_this_method": false}, "notes_on_the_results": {"notes": ["The remaining notes are on the crystal's structure and ground state.", "The crystal's relaxation began in space group P6_3 with 30 atoms in the primitive cell, and didn't keep that symmetry.", "Started from a learned potential's guess instead, DFT relaxes the crystal into another form, with space group P1 and 25.73 Å³ per atom, which is 6 meV per atom lower.", "The crystal lies 10 meV per atom above another structure of this formula, one from our own calculations in space group Pnma."]}, "run_times": {"this_property": ["HSE06 single point (60 atoms, 4 k-points, spin-polarised): 3.4 h on 16 vCPUs (Intel Xeon).", "HSE06 DFPT permittivity and Born charges with their ground state (60 atoms, 4 k-points, further k-points of its own for the field's response, spin-polarised): 84 min on 32 vCPUs (Intel Xeon).", "Together these used 100 vCPU-hours."]}}